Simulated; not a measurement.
{"fragment": "CH2", "formula": "CH2", "face": "Ru(0001)", "about": "Part of a network of reactions for the thermal atomic layer deposition of Ru on itself. The slab was cut from the crystal at rev-vdW-DF2's lattice (a = 2.711, c = 4.276 Å), and is 6.4 Å thick, with its lowest 50% of atoms held. In rev-vdW-DF2's tests of this slab with Cl, CO and an adatom, a finer k-mesh than the energies' moved an energy of adsorption by up to 0.01 eV (0.5%), a wider cell (where the site was the same) by 0.01 eV (0.6%), and more held layers by 0.07 eV (3.3%), where the percentages are of those energies' mean size.", "method": "Plane-wave PAW DFT. rev-vdW-DF2 made the structures and vibrations, from starts that learned potentials proposed, and r²SCAN+rVV10, optB88-vdW and RPBE are single points on those structures. optB88-vdW is close kin to rev-vdW-DF2, so their agreement shows little, and RPBE has no dispersion, so it binds large fragments too weakly. A star marks what is adsorbed. Each fragment is alone in its cell on a clean face, where a film that grows is crowded and rough. Energies are electronic, with no zero-point energy unless they say so. The slab is Ru64, with its lowest 32 atoms held, in a cell of 1.02 nm² by 22.5 Å, with a dipole correction. Its k-mesh is 2×2 shifted for structures and 3×3 shifted for energies, which are extrapolated from a Gaussian smearing of 0.2 eV. Each energy had a search for lower electronic states. rev-vdW-DF2's also tested for a magnet, and the other methods have spin only where it found one. Free molecules and solids were relaxed in rev-vdW-DF2 too, in cells and meshes of their own, and each method has one cutoff for them and the slab. Atoms count as bonded within 1.22 times the sum of their covalent radii plus 0.1 Å, and hollows of different stacking aren't told apart. Wavenumbers are with the slab held still, so by the reduced mass the stretch of a bond to one of its atoms is too low, by up to about half where that atom is much the lighter.", "search": "The learned potential PET-MAD relaxed 32 starts, which were made by docking it at random sites. It then tried 16 changes to the lowest. Another learned potential relaxed 48 more starts. DFT relaxed 2 of the proposed structures.", "known_errors": ["Against 9 binding energies of H, O and small molecules on Ru, Rh and Ir, derived from measurements, the mean absolute error was 0.33 eV (29% of the mean size) in rev-vdW-DF2, 0.49 (43%) in r²SCAN+rVV10, 0.33 (29%) in optB88-vdW and 0.29 (25%) in RPBE. In rev-vdW-DF2, all of them were too strong. RPBE's error is mostly that of NH₃ and two alkanes, which it binds too weakly or not at all. In rev-vdW-DF2, 7 differences between them of over 0.2 eV (0.61 on average) were 25% off, and 100% had the right sign. So rev-vdW-DF2 missed our pass mark (0.2 eV and 25%, with differences under 50% off and 85% right in sign). Trends between faces are barely tested. No measured case had a halogen, a precursor or a large ligand, or was on Mo or a compound.", "A random 75 early fragments were searched again, about three times as hard and from another seed. In rev-vdW-DF2 that found a state over 0.1 eV lower (3% of a mean formation energy) in 6 of them, by at most 0.8 eV. The larger ones among them had had about 50 to 65 starts on PET-MAD, where later ones have 112."], "formation_energy_eV": {"reaction": "CH4(g) → CH2* + H2(g)", "rev-vdW-DF2": 0.4, "r²SCAN+rVV10": 0.37, "optB88-vdW": 0.51, "RPBE": 0.94, "range": "0.57 eV, 103% of their mean size (0.14 eV without RPBE)", "signs": "agree"}, "in_rev-vdW-DF2": {"bonded": "C to 3 Ru; H to 1 Ru", "bonds_to_the_slab_Å": {"C1–Ru(s)": [2.07, 2.07, 2.15], "H2–Ru(s)": [1.82]}, "own_bonds_Å": {"C1–H2": 1.22, "C1–H3": 1.1}, "bader_charge_e": -0.45, "bader_charges_e": {"C1": -0.53, "H2": -0.01, "H3": 0.09}, "work_function_eV": {"clean": 5.3, "with_it": 5.06}, "d_band_centre_of_the_bonded_atoms_when_clean_eV": -1.46, "largest_move_of_a_slab_atom_Å": 0.11, "wavenumbers_cm-1": "313 352 400 500 647 659 1511 1925 2951", "structure_Å": "C1 0.00 0.00 1.39; H2 -1.00 -0.57 1.77; H3 0.41 0.24 2.39; Ru(s) -1.44 -0.83 0.03; Ru(s) 1.35 -0.86 0.07; Ru(s) -0.07 1.60 0.08"}, "run_times": ["a search for a fragment's poses with the learned potential PET-MAD (67 atoms): 78 s on 16 vCPUs (AMD EPYC).", "relaxations with a learned potential, and not DFT (67 atoms): 5 s on one shared H100.", "rev-vdW-DF2 relaxation of a slab, 3 runs (64 to 67 atoms): 29 to 61 s each on 16 vCPUs (AMD EPYC).", "rev-vdW-DF2 single point on a slab, with a search for lower electronic states, 3 runs (64 to 67 atoms): 16 to 310 s each on 16 vCPUs (AMD EPYC).", "r²SCAN+rVV10 single point on a slab, with a search for lower electronic states, 2 runs (64 to 67 atoms): 130 to 151 s each on 16 vCPUs (AMD EPYC).", "optB88-vdW single point on a slab, with a search for lower electronic states, 2 runs (64 to 67 atoms): 32 to 39 s each on 16 vCPUs (AMD EPYC).", "RPBE single point on a slab, with a search for lower electronic states, 2 runs (64 to 67 atoms): 24 to 33 s each on 16 vCPUs (AMD EPYC).", "rev-vdW-DF2 force constants of an adsorbate by finite differences in the DFT code (67 atoms): 185 s on 16 vCPUs (AMD EPYC)."]}